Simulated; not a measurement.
{"formula": "ZrTiCo", "space_group": "P4/nmm", "property": "orbital make-up of the electronic states", "method": {"name": "r²SCAN, with Löwdin's projections of the states", "program": "our DFT code", "known_error": "In our tests on 61 crystals, our DFT code and VASP agreed within 0.05 eV on a centre and 1 point on a share nine times in ten, but another choice of orbitals often changes a share by 10 to 60% of itself, and typically moves a centre by 0.1 eV, or by 0.3 for an early metal's d and 0.7 for a metal's p."}, "notes": ["Our DFT code projects the states on free atoms' orbitals, made orthogonal by Löwdin's method, and our own script averages over energy, so counts and shares are approximate.", "A shell's centre is the mean energy of the middle 80% of its filled states, over all its element's atoms, and its marks are the means around their 10% and 90% points. Its count includes its share of the bonds, so a formally empty shell has one too.", "Energies are from the Fermi level, and states are counted down to −12 eV, or −17 for Zr 4d and Ti 3d. A shell may have gaps between its marks, so its centre is a mean and needn't be a level. Weight in a distant band can pull a mark far out, and the centre too.", "Densities of states are of both spins, and are converged to about 5%, except beside narrow peaks and in dips. Those at the Fermi level are averaged over about 0.1 eV, so beside a steep edge they take in its tail.", "The rest of the states lies in shells that aren't named, such as most elements' outer s, or in no orbital, as between the atoms. Most metals' empty p shells aren't projected on, so their neighbours' counts and shares take in part of that weight.", "The remaining notes are on the crystal's structure and ground state.", "r²SCAN puts the magnetic metals Cr, Fe and Co too low in energy beside many of their compounds, so one that has been made can seem unstable, most of all where that element is among its competing phases."], "values": {"filled_shells": {"Zr 4d": {"electrons_per_atom": 3.2, "centre_eV": -1.73, "lower_mark_eV": -3.3, "upper_mark_eV": -0.3}, "Ti 3d": {"electrons_per_atom": 2.9, "centre_eV": -1.79, "lower_mark_eV": -3.2, "upper_mark_eV": -0.4}, "Co 3d": {"electrons_per_atom": 7.9, "centre_eV": -1.95, "lower_mark_eV": -2.8, "upper_mark_eV": -1.0}}, "states_at_the_fermi_level_per_eV_per_atom": 0.85, "mean_states_per_eV_per_atom_in_ranges_from_the_fermi_level": {"−1.5 to 0 eV": 1.0, "−0.3 to 0 eV": 0.99, "0 to 0.3 eV": 0.58, "0 to 1.5 eV": 0.98}, "shares_at_the_fermi_level_percent": {"Zr 4d": 32, "Ti 3d": 25, "Co 3d": 23, "the rest": 21}, "states_at_the_fermi_level_per_eV_per_atom_of_its_element": {"Zr 4d": 0.82, "Ti 3d": 0.63, "Co 3d": 0.58}}, "structure": {"origin_choice": 2, "cell": {"a": 4.122, "c": 5.938}, "sites": [["Zr", "2c", 0.25, 0.25, 0.3761], ["Ti", "2a", 0.75, 0.25, 0], ["Co", "2c", 0.25, 0.25, 0.7804]], "relaxed_in": "r²SCAN", "starting_structure": "a calculated one from the Alexandria database"}, "ground_state": {"method": "r²SCAN", "program": "our DFT code", "energy_above_hull_meV_per_atom": 72, "magnetic_order": "none"}, "notes_on_the_results": {"notes": ["Within 1.5 eV of the Fermi level the density of states, per eV and atom and averaged over about 0.1 eV, is highest (2.23) at +1.25 eV. Within 1.5 eV of the Fermi level it is lowest (0.31) at +0.50 eV.", "The remaining notes are on the crystal's structure and ground state.", "Another structure of this formula, one from Alexandria in space group Imma, lies 9 meV per atom below the crystal."]}, "run_times": {"this_property": ["Our DFT code, r²SCAN single point with density of states (6 atoms, 486 k-points, 2,816-point k-mesh for the density of states): 15 s on 4 vCPUs (AMD EPYC)."]}}